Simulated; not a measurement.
{"title": "SbH₃(g) → SbH₂* + H*, at the two atoms of one dimer (bare Ge and bare Sn) on otherwise H-covered Ge(001)-2×1", "sort": "dissociative adsorption", "process": "epitaxy on Ge from the vapour, or its doping, pretreatment or contamination", "equation": "SbH₃(g) → SbH₂* + H*", "surface": "H-covered Ge(001)-2×1: rows of dimers, eight to a cell. Each dangling bond bears H, except at the reacting site. The site is the two atoms of one dimer (Ge and Sn), which are bare. What it costs to uncover a site isn't counted. In the equation, * marks a group on the surface.", "molecules": ["stibine"], "series": [{"series": "dissociative adsorption, as the site's atoms change (reaction: SbH₃(g) → SbH₂* + H*; crystal: Ge; face: (001)-2×1; cover of the other sites: H; site: the two atoms of one dimer)", "what_changes": "the site's atoms", "here": "at the two atoms of one dimer (bare Ge and bare Sn)"}, {"series": "dissociative adsorption, as the reaction changes (crystal: Ge; face: (001)-2×1; cover of the other sites: H; at the two atoms of one dimer (bare Ge and bare Sn))", "what_changes": "the reaction", "here": "SbH₃(g) → SbH₂* + H*"}, {"series": "dissociative adsorption, as the cover of the other sites changes (reaction: SbH₃(g) → SbH₂* + H*; crystal: Ge; face: (001)-2×1; at the two atoms of one dimer (bare Ge and bare Sn))", "what_changes": "the cover of the other sites", "here": "H"}], "method": {"slab": "The slab has 7 atomic layers, and was built at the bulk's r²SCAN+rVV10 lattice constants. Its lowest two layers are held, as is the underside's ending of H. The top's reconstruction and cover were chosen, and weren't tested against others. For this record DFT relaxed all but the 64 held atoms of the slab's 158 (SnGe₁₁₁H₄₆), in a periodic cell of 16.00 by 16.00 Å at 90° (2.56 nm²) that is 27.5 Å high.", "dft": "Plane-wave PAW DFT in our DFT code, with a cutoff of 510 eV (around which the plane waves fade out), the single k-point (0.25, 0.25), Gaussian smearing of 0.02 eV and a dipole correction. Each gas is one molecule in a box, at the same cutoff. Structures were converged on r²SCAN+rVV10's own forces, to 0.03 eV/Å unless a doubt says otherwise, by our optimiser, in which a learned potential only chooses the next point. Each energy is then a single point with a search for lower electronic states, magnetic ones included. The values in HSE06-D3(BJ), rev-vdW-DF2 and RPBE are such single points on r²SCAN+rVV10's structures, and not those methods' own minima or saddles. RPBE has no dispersion term, so can put a state that dispersion binds, as it does a large adsorbed molecule, far too high.", "search": "Paths were searched with the potential PET-MAD (PET-MAD-S 1.6, learned from r²SCAN without spin), with D3(BJ) added. From 2 choices of reacting atoms it relaxed 110 poses with the bonds half made, tried to climb from 17 of them to saddles, and drove the bonds from 10 other starts, and found 25 paths, repeats included. The choices were of these sorts: SbH₂ goes to the Ge atom and H to the Sn atom; SbH₂ goes to the Sn atom and H to the Ge atom. 4 of the lowest paths were then tried in DFT. The record gives one that runs downhill from the gas if there is one, and otherwise the lowest, preferring those without side reactions. Each saddle has a negative curvature in DFT, and was followed down on both sides. A lower path, or another reaction altogether, may exist. Any barrier between the gas and the path's start wasn't searched for in DFT.", "clusters": "A value “on a cluster” is the slab's in HSE06-D3(BJ), plus the named method's less HSE06-D3(BJ)'s on H15Ge8SbSn, which is cut from each structure around the reacting atoms, with H on its 12 cut bonds. A gas is its own cluster. Those runs are our DFT code's, all-electron and scalar-relativistic, with the functionals in x2c-TZVPPall with added diffuse functions, and with no counterpoise correction. Whatever the cluster leaves out, such as most of a molecule's binding by dispersion, stays the hybrid's. As a test of the cut, the change from r²SCAN+rVV10 to HSE06-D3(BJ) in the barrier differs by 0.06 eV between cluster and slab, or 13% of that value.", "zero_point_terms": "They are harmonic, from the vibrations of 10 atoms at and around the reacting bonds, with all the others held. Each is for r²SCAN+rVV10's own states, and needn't suit a method whose value is between others.", "warnings": "The optimiser's points go through the program's interface for dynamics, which can warn of a trajectory's energy whenever the search jumps to an unrelated structure. A real change of electronic state at a given structure shows against its single point, and is then listed as a doubt."}, "known_errors": ["This sort of step missed our check against measurements. Against 3 measured activation energies of hydrides' and HCl's sticking on Si(001) and Ge(001), with zero-point terms added and the lowest of our mechanisms for each, r²SCAN+rVV10 was off by 0.33 eV on average (98% of their mean size), and too low in each. On the same structures the error was 0.26 eV (77%) in HSE06-D3(BJ), 0.21 eV (62%) in rev-vdW-DF2, 0.19 eV (57%) in RPBE. An apparent activation energy of sticking is only a rough measure of the saddle's energy from the gas.", "In 94 random steps of this kind, a second search with two to four times the tries found a path more than 0.1 eV lower, or one with no barrier, in 6, where barriers averaged 1.0 eV. Six slower ones hadn't ended, and neither search can find a mechanism that wasn't among its routes.", "On our structures, mostly of non-metals, VASP's single points repeated 133 of r²SCAN+rVV10's barriers to 0.008 eV on average (1% of their mean size), and 159 reaction energies to 0.012 eV (1%). A finer k-mesh moved such values by under 0.01 eV on average (under 1%), and by 0.17 eV at most.", "Energies are electronic ones, extrapolated to no smearing, with no zero-point, thermal or entropy terms and no spin–orbit coupling. They hold for this slab and coverage, and the slab's size wasn't varied for this case."], "doubts": ["Some of these results are doubtful; see the notes after them."], "reacting_bonds": {"site_and_mechanism": "SbH₂ goes to the Sn atom and H to the Ge atom", "bonds_to_form": ["Sb159–Sn12", "H160–Ge11"], "bonds_to_break": ["Sb159–H160"]}, "outcome": "One saddle was found on the path.", "values": [{"quantity": "barrier", "definition": "The energy of the saddle less that of the adsorbed complex. The path itself starts 0.26 eV above the latter, and no barrier between those two was calculated.", "eV": {"r²SCAN+rVV10": 0.47, "HSE06-D3(BJ)": 0.59, "rev-vdW-DF2": 0.42, "RPBE": 0.4, "ωB97M-V on a cluster": 0.66}, "agreement": "The slab's 3 methods with dispersion span 0.17 eV, or 36% of r²SCAN+rVV10's value.", "zero_point_term_to_add_eV": {"r²SCAN+rVV10": -0.05}}, {"quantity": "saddle's energy from the gas", "definition": "The energy of the saddle less that of the reactants apart. It's negative where the saddle lies below the gas's level.", "eV": {"r²SCAN+rVV10": -0.33, "HSE06-D3(BJ)": -0.41, "rev-vdW-DF2": -0.22, "RPBE": 0.2, "ωB97M-V on a cluster": -0.25}, "agreement": "The slab's 3 methods with dispersion agree on the sign, and span 0.19 eV, or 58% of r²SCAN+rVV10's value. RPBE, without dispersion, has the opposite sign to r²SCAN+rVV10.", "zero_point_term_to_add_eV": {"r²SCAN+rVV10": 0.0}}, {"quantity": "reverse barrier, with further reactions", "definition": "The energy of the saddle less that of the path's end. It isn't that of the equation as written, since other bonds have changed too (in the path's end, Ge11–Sb159 formed).", "eV": {"r²SCAN+rVV10": 1.26, "HSE06-D3(BJ)": 1.4, "rev-vdW-DF2": 1.06, "RPBE": 0.92, "ωB97M-V on a cluster": 1.49}, "agreement": "The slab's 3 methods with dispersion span 0.34 eV, or 27% of r²SCAN+rVV10's value.", "zero_point_term_to_add_eV": {"r²SCAN+rVV10": -0.07}}, {"quantity": "adsorption energy", "definition": "The energy of the adsorbed complex less that of the reactants apart. It's negative where the gas binds, before it reacts. Only places near the reacting sites were searched.", "eV": {"r²SCAN+rVV10": -0.79, "HSE06-D3(BJ)": -1.0, "rev-vdW-DF2": -0.64, "RPBE": -0.2, "ωB97M-V on a cluster": -0.91}, "agreement": "The slab's 3 methods with dispersion agree on the sign, and span 0.36 eV, or 46% of r²SCAN+rVV10's value. RPBE, without dispersion, has the same sign as r²SCAN+rVV10.", "zero_point_term_to_add_eV": {"r²SCAN+rVV10": 0.05}}, {"quantity": "reaction energy, with further reactions", "definition": "The energy of the path's end less that of the reactants apart. It's negative where the step releases energy. The product is the minimum in which this path ends, and may not be the lowest. It isn't that of the equation as written, since other bonds have changed too (in the path's end, Ge11–Sb159 formed).", "eV": {"r²SCAN+rVV10": -1.59, "HSE06-D3(BJ)": -1.81, "rev-vdW-DF2": -1.28, "RPBE": -0.72, "ωB97M-V on a cluster": -1.74}, "agreement": "The slab's 3 methods with dispersion agree on the sign, and span 0.53 eV, or 33% of r²SCAN+rVV10's value. RPBE, without dispersion, has the same sign as r²SCAN+rVV10.", "zero_point_term_to_add_eV": {"r²SCAN+rVV10": 0.07}}, {"quantity": "reaction energy to the lowest product found", "definition": "The same equation's energy, to the lowest product of a separate search over sites and conformers, which a learned potential proposed and DFT relaxed. No path to that product was calculated. This case's series take this value. Its route or site, before it relaxed: SbH₂ goes to the Sn atom and H to the Ge atom. In it Ge11 is bonded to H160, Ge27, Ge23 and Sn12; Sn12 is bonded to Ge24, Ge28, Ge11 and Sb159; Sb159 is bonded to H161, H162 and Sn12; H160 is bonded to Ge11.", "eV": {"r²SCAN+rVV10": -1.93, "HSE06-D3(BJ)": -2.05, "rev-vdW-DF2": -1.52, "RPBE": -1.18}, "agreement": "The slab's 3 methods with dispersion agree on the sign, and span 0.53 eV, or 27% of r²SCAN+rVV10's value. RPBE, without dispersion, has the same sign as r²SCAN+rVV10."}], "rate_constants": {"about": "log₁₀ of rates in s⁻¹ over one saddle at one site, by harmonic transition-state theory. Each takes its method's energies, and r²SCAN+rVV10's quantum vibrations of the atoms that the zero-point terms cover, with those under 50 cm⁻¹ raised to that. The spread is that of the methods with dispersion. It isn't the whole error, since tunnelling, other paths, anharmonic motion and the other atoms' entropy are left out. None is given where a barrier is too low for the theory, or from a molecule that the method binds by under 3kT. They haven't been checked against measurements, and aren't rates of growth or etching.", "tables": [{"of": "From the gas over the saddle. It's for a free site and an ideal gas at 1 Torr, and holds while adsorbed molecules mostly desorb again. None is given where they would mostly fill the site.", "rates": [{"celsius": 300, "log10_per_second": {"r²SCAN+rVV10": 4.5, "HSE06-D3(BJ)": null, "rev-vdW-DF2": 3.6, "RPBE": -0.1, "ωB97M-V on a cluster": 3.8}}, {"celsius": 400, "log10_per_second": {"r²SCAN+rVV10": 4.2, "HSE06-D3(BJ)": null, "rev-vdW-DF2": 3.4, "RPBE": 0.3, "ωB97M-V on a cluster": 3.6}}, {"celsius": 500, "log10_per_second": {"r²SCAN+rVV10": 4.0, "HSE06-D3(BJ)": 4.5, "rev-vdW-DF2": 3.3, "RPBE": 0.6, "ωB97M-V on a cluster": 3.5}, "spread_in_decades": 1.2}]}, {"of": "From the adsorbed complex over the saddle. The molecule can desorb instead, so this doesn't rank gases by how readily they react.", "rates": [{"celsius": 300, "log10_per_second": {"r²SCAN+rVV10": 8.5, "HSE06-D3(BJ)": 7.4, "rev-vdW-DF2": 8.9, "RPBE": 9.0, "ωB97M-V on a cluster": 6.8}, "spread_in_decades": 2.1}, {"celsius": 400, "log10_per_second": {"r²SCAN+rVV10": 9.0, "HSE06-D3(BJ)": 8.1, "rev-vdW-DF2": 9.4, "RPBE": null, "ωB97M-V on a cluster": 7.6}, "spread_in_decades": 1.8}, {"celsius": 500, "log10_per_second": {"r²SCAN+rVV10": 9.4, "HSE06-D3(BJ)": 8.7, "rev-vdW-DF2": 9.8, "RPBE": null, "ωB97M-V on a cluster": 8.2}, "spread_in_decades": 1.6}]}]}, "states": {"about": "All of these are r²SCAN+rVV10's, unless a key names another method. An atom's number is its place in the cell, and a bonded neighbour is any atom within about 1.3 times the sum of the covalent radii, which at a saddle can be a mere contact. Energies count from the surface before the step, with any arriving gas far away. An imaginary wavenumber is from DFT's curvature along a direction that the optimiser's model gave, so its size is a lower limit. Stiff vibrations are the harmonic ones above 1300 cm⁻¹, of the atoms around the reacting bonds alone. Bader's charges are left out where their basins were doubtful, and on a slab with covalent bonds between like atoms, where their signs can mislead. Löwdin's are on another scale, and are too positive by the electrons that their orbitals miss, as their mean shows. A slab's gap and edges are those of the whole thin slab at its k-points, surface states and underside included, so they aren't the material's own. Those points omit Γ, so they can overstate even the slab's gap, and serve only to compare states. Where a molecule has no bound empty level, its LUMO is a state of its box. The dipole is the whole cell's, and is positive where its positive end is on top.", "in_order": [{"state": "the surface before the step", "is": "a minimum", "bonded_neighbours_Å": {"Ge11": "Ge23 2.43, Ge27 2.43, Sn12 2.73", "Sn12": "Ge28 2.71, Ge24 2.71, Ge11 2.73"}, "loewdin_charges_e": {"Ge11": 0.16, "Sn12": 0.08, "mean of all atoms": 0.03}, "gap_eV": {"r²SCAN+rVV10": 1.05, "HSE06-D3(BJ)": 1.43}, "band_edges_from_the_vacuum_eV": {"r²SCAN+rVV10": {"highest_filled": -5.06, "lowest_empty": -4.02}, "HSE06-D3(BJ)": {"highest_filled": -5.22, "lowest_empty": -3.79}}, "dipole_e_Å": 0.17}, {"state": "the arriving gas", "is": "a molecule of SbH₃", "lengths_Å": {"Sb159–H160": 1.71}, "stiff_vibrations_per_cm": [1952, 1958, 1958], "bonded_neighbours_Å": {"Sb159": "H162 1.71, H161 1.71, H160 1.71", "H160": "Sb159 1.71"}, "loewdin_charges_e": {"Sb159": 0.31, "H160": -0.06, "mean of all atoms": 0.04}, "homo_lumo_gap_eV": {"r²SCAN+rVV10": 6.06, "HSE06-D3(BJ)": 6.45}}, {"state": "the adsorbed complex", "is": "a minimum off the path, the lowest that was found with the gas whole, which may lie at another site", "energy_eV": -0.79, "lengths_Å": {"Sb159–H160": 1.69, "Sb159–Ge11": 2.7, "Sb159–Ge27": 4.02}, "stiff_vibrations_per_cm": [1962, 1998, 2009], "bonded_neighbours_Å": {"Ge11": "Ge23 2.46, Ge27 2.47, Sb159 2.70, Sn12 2.78", "Ge27": "Ge15 2.45, Ge43 2.46, Ge11 2.47, Ge42 2.48", "Sb159": "H162 1.69, H160 1.69, H161 1.70, Ge11 2.70", "H160": "Sb159 1.69"}, "loewdin_charges_e": {"Ge11": -0.05, "Ge27": -0.02, "Sb159": 0.69, "H160": -0.03, "mean of all atoms": 0.03}, "gap_eV": {"r²SCAN+rVV10": 1.71, "HSE06-D3(BJ)": 2.09}, "dipole_e_Å": 0.6, "other_bonds_since_the_reactants": "Ge11–Sb159 formed"}, {"state": "the path's start", "is": "a minimum", "energy_eV": -0.53, "lengths_Å": {"Sb159–Sn12": 5.03, "H160–Ge11": 1.91, "Sb159–H160": 1.78}}, {"state": "the saddle", "is": "a saddle", "energy_eV": -0.33, "lengths_Å": {"Sb159–Sn12": 3.57, "H160–Ge11": 1.62, "Sb159–H160": 2.24}, "angles_deg": {"H160–Sb159–Sn12": 87, "Sb159–H160–Ge11": 93}, "imaginary_wavenumber_per_cm": 200, "stiff_vibrations_per_cm": [1692, 1849, 1945], "bonded_neighbours_Å": {"Ge11": "H160 1.62, Ge27 2.45, Ge23 2.47, Sb159 2.83, Sn12 2.92", "Sn12": "Ge24 2.70, Ge28 2.70, Ge11 2.92", "Sb159": "H162 1.71, H161 1.73, Ge11 2.83", "H160": "Ge11 1.62"}, "loewdin_charges_e": {"Ge11": -0.05, "Sn12": 0.09, "Sb159": 0.47, "H160": 0.02, "mean of all atoms": 0.03}, "gap_eV": {"r²SCAN+rVV10": 1.24, "HSE06-D3(BJ)": 1.58}, "dipole_e_Å": 0.44}, {"state": "the path's end", "is": "a minimum", "energy_eV": -1.59, "lengths_Å": {"Sb159–Sn12": 2.91, "H160–Ge11": 1.54, "Sb159–H160": 3.39}, "stiff_vibrations_per_cm": [1955, 1966, 2031], "bonded_neighbours_Å": {"Ge11": "H160 1.54, Ge27 2.44, Ge23 2.44, Sb159 2.62", "Sn12": "Ge24 2.70, Ge28 2.70, Sb159 2.91", "Sb159": "H161 1.70, H162 1.70, Ge11 2.62, Sn12 2.91", "H160": "Ge11 1.54"}, "loewdin_charges_e": {"Ge11": 0.06, "Sn12": 0.07, "Sb159": 0.48, "H160": -0.02, "mean of all atoms": 0.03}, "gap_eV": {"r²SCAN+rVV10": 1.71, "HSE06-D3(BJ)": 2.09}, "dipole_e_Å": 0.4, "other_bonds_since_the_reactants": "Ge11–Sb159 formed, and Ge11–Sn12 parted"}]}, "structures": {"about": "Positions in Å of the reacting groups and the atoms that hold them, with the vacuum along +z. The slab is periodic in its plane, so two bonded atoms may be printed a cell apart. The minima and saddles are r²SCAN+rVV10's.", "the path's start": "Ge11 8.92 8.01 15.14; Sn12 11.54 8.00 16.02; Ge23 8.10 5.97 14.05; Ge24 11.90 6.07 14.15; Ge27 8.09 10.04 14.04; Ge28 11.91 9.93 14.15; Sb159 6.92 7.44 17.93; H160 7.79 8.33 16.65; H161 6.20 6.41 16.77; H162 8.25 6.37 18.10", "the saddle": "Ge11 8.64 8.01 15.24; Sn12 11.47 7.99 15.97; Ge23 8.12 5.92 14.03; Ge24 11.89 6.06 14.13; Ge27 8.10 10.07 14.03; Ge28 11.88 9.93 14.14; Sb159 8.59 8.32 18.06; H160 7.36 7.91 16.23; H161 6.91 8.05 18.41; H162 8.91 6.65 18.26", "the path's end": "Ge11 7.91 8.00 15.37; Sn12 12.68 8.00 15.87; Ge23 8.06 5.96 14.05; Ge24 11.95 6.05 14.15; Ge27 8.06 10.04 14.04; Ge28 11.95 9.95 14.15; Sb159 9.99 8.01 16.97; H160 6.67 8.00 16.28; H161 9.67 9.31 18.03; H162 9.64 6.77 18.08"}, "notes_on_the_results": {"doubts": ["At the path's end both halves lie nearest to Ge11, for the atoms' sizes. So one hasn't wholly moved to its own site, and the way on to there wasn't calculated.", "By the path's end, Ge11–Sb159 formed too. The equation doesn't show that, and the energies include it."]}, "run_times": ["relaxations with the learned potential PET-MAD and D3(BJ) (158 atoms): 48 s on 8 vCPUs (AMD EPYC).", "r²SCAN+rVV10 relaxation in our DFT code, with the learned potential PET-MAD choosing the steps, 9 runs (158 to 162 atoms): 99 to 663 s each on 16 vCPUs (AMD EPYC, Intel Xeon).", "r²SCAN+rVV10 single point in our DFT code, with a search for lower electronic states, 12 runs (158 to 162 atoms): 179 to 787 s each on 16 vCPUs (AMD EPYC, AMD EPYC 9755, Intel Xeon).", "search for the step's paths with the learned potential PET-MAD and D3(BJ) (162 atoms): 2,254 s on 16 vCPUs (Intel Xeon).", "r²SCAN+rVV10 relaxation of a molecule in our DFT code, with the learned potential PET-MAD choosing the steps (4 atoms): 17 s on 8 vCPUs (AMD EPYC).", "r²SCAN+rVV10 single point of a molecule in our DFT code, with a search for lower electronic states (4 atoms): 16 s on 8 vCPUs (AMD EPYC).", "r²SCAN+rVV10 search for saddles and their ends in our DFT code, with the learned potential PET-MAD choosing the steps (162 atoms): 2,660 s on 16 vCPUs (AMD EPYC).", "rev-vdW-DF2 single point of a molecule in our DFT code, with a search for lower electronic states (4 atoms): 13 s on 8 vCPUs (AMD EPYC).", "RPBE single point of a molecule in our DFT code, with a search for lower electronic states (4 atoms): 8 s on 8 vCPUs (AMD EPYC).", "HSE06-D3(BJ) single point of a molecule in our DFT code, with a search for lower electronic states (4 atoms): 15 s on 8 vCPUs (AMD EPYC).", "rev-vdW-DF2 single point in our DFT code, with a search for lower electronic states, 2 runs (158 to 162 atoms): 352 to 657 s each on 16 vCPUs (AMD EPYC 9755, Intel Xeon).", "RPBE single point in our DFT code, with a search for lower electronic states, 2 runs (158 to 162 atoms): 222 to 321 s each on 16 vCPUs (Intel Xeon).", "HSE06-D3(BJ) single point in our DFT code, with a search for lower electronic states, 2 runs (158 to 162 atoms): 40 to 44 s each on one H100.", "rev-vdW-DF2 single points on 3 structures in our DFT code, with a search for lower electronic states (162 atoms): 1,029 s on 16 vCPUs (Intel Xeon).", "RPBE single points on 3 structures in our DFT code, with a search for lower electronic states (162 atoms): 695 s on 16 vCPUs (AMD EPYC).", "HSE06-D3(BJ) single points on 3 structures in our DFT code, with a search for lower electronic states (162 atoms): 122 s on one H100.", "r²SCAN+rVV10 force constants by finite differences in our DFT code, 4 runs (158 to 162 atoms): 1,089 to 2,647 s each on 16 vCPUs (AMD EPYC, Intel Xeon).", "r²SCAN+rVV10 force constants by finite differences in our DFT code (4 atoms): 52 s on 8 vCPUs (AMD EPYC).", "search for the lowest product with the learned potential PET-MAD and D3(BJ) (162 atoms): 361 s on 16 vCPUs (AMD EPYC).", "ωB97M-V single point in our DFT code, with a search for lower electronic states (162 atoms): 132 s on one H100.", "single points of a molecule or a capped cluster in HSE06-D3(BJ), ωB97M-V, r²SCAN+rVV10, in a triple-zeta basis, in our DFT code, 2 runs (4 to 21 atoms): 6 to 44 s each on 8 vCPUs (AMD EPYC, AMD EPYC 9755).", "single points of a molecule or a capped cluster in HSE06-D3(BJ), ωB97M-V, r²SCAN+rVV10, in a triple-zeta basis, in our DFT code, 3 runs (25 atoms): 28 to 37 s each on 16 vCPUs (AMD EPYC)."]}